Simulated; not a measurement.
{"material": "amorphous SiO₂/largely crystalline HfO₂ with an oxide layer of Ho, at 3.6×10¹⁴ cations/cm²", "family": "thinner and thicker dipole layers between amorphous silica and largely crystalline hafnia", "design": {"dopant": "Ho", "codopant": null, "share": 50, "cations": 4}, "added_cations_1e14_per_cm2": {"Ho": 3.63}, "method": "Learned potentials made this structure. NEP89 quenched the two films, and PET-MAD relaxed them, and then, with every mass set to 25 u, melted the middle of the stack at 5000 K, held it at 3200 K for 4.5 ps, cooled it to 1400 K in 9 ps and then to 100 K, and relaxed it. r²SCAN in our DFT code at 500 eV (PAW, Γ point, dipole correction) then relaxed it for up to 12 steps, towards 0.12 eV/Å. Atoms tagged 0 stayed where the potentials put them, and those tagged 2 moved as one body. The undoped stacks' and crystalline oxides' values were calculated beforehand in our DFT code, with the same PAW files. A threshold shift is the vacuum step of a blank, which is the same stack with a layer of HfO₂, less this stack's. The learned potential is poor for open 4f shells, so it melted Y in place of Ho, and only the DFT relaxation tells the two apart. There Ho is trivalent, with its 4f electrons held in the core, so their levels are left out of the gap. The blank's layer has as many cations as this one. What HSE06 adds to the blank is taken from a blank with eight. No cell was tested for whether bonds still join the silica to the hafnia.", "check_against_measurements": "At this dose the method failed its check. With La, Al and Y, mean shifts from the blank were 0.165 V off, where predicting no shift gives 0.166, though the three came out in the measured order. From the stack with no layer, which wasn't the check's zero, they were 0.05 V off. The measured values were interpolated or scaled from other doses, and the other elements and quantities are unchecked at this one. No measured shift was compared for Ho.", "limits": "There is no silicon channel, gate metal or fixed charge, and the layer was put at the interface by hand. The potentials have no explicit long-range electrostatics. PET-MAD's energies favour large dipoles more than r²SCAN's do, so it probably exaggerates differences between layers. The slab's free faces can set its gap. The melt's height is fixed by an assumed volume for each oxide, which the added thickness mostly repeats.", "note": "This is one small glass. Its step scatters from glass to glass by 0.6 to 1.2 V, depending on the layer, so only the mean of many is a prediction. A state's shares are as our DFT code divides it among the atoms, and another division would give other shares.", "caution": "Some of these results are doubtful; see the notes after them.", "zero_of_the_shifts": "The blank only adds HfO₂ to HfO₂, which should shift nothing, yet its vacuum step lies 0.21 ± 0.05 V from that of the stack with no layer, for an unknown cause. So the zero of these shifts is unsure by about that much, and those from the blank were mostly more negative than the measured ones. This layer's mean shift is negative from the blank and positive from the stack with no layer, so the calculation doesn't show which way it moves a threshold.", "threshold_shift_of_all_cells_V": {"mean": -0.063, "standard_error": 0.062, "cells": 128, "mean_from_the_stack_with_no_layer": 0.15}, "r2SCAN": {"vacuum_step_hafnia_less_silica_eV": -1.597, "slab_gap_eV": 3.983, "highest_filled_state_shares": {"O": 0.96, "Si": 0.03, "Hf": 0.0, "Ho": 0.01}, "lowest_empty_state_shares": {"O": 0.43, "Si": 0.0, "Hf": 0.56, "Ho": 0.01}, "threshold_shift_V": 0.001, "largest_force_left_eV_per_angstrom": 0.118, "dopants": {"Ho": {"effective_coordination_number": 5.32, "oxygen_bond_angstrom": 2.269, "share_of_its_oxygens_on_Si": 0.89, "share_of_its_oxygens_on_Hf": 0.39}}, "Si_O_Si_bridges": 39, "oxygens_on_one_Si": 18, "O_O_bonds": 0}, "structure_from_the_learned_potentials": {"cell_angstrom": [10.5, 10.5, 28.0], "elements": "O O Si O O O O O O Si Si O Si Si Si O O O Si O O O Si O O O Si Si O O Si O O O Si O Si O O Si O O O O O Si O Si O Si Si O O Si Si Si O O O O O Si O O O O Si Si O O O O Hf O O Hf Hf O O Hf O O O Hf O O O O O O O O O Hf O O O Hf Hf O O Hf O Hf O O Hf O Hf O Hf O O O Hf O Hf Hf O O O O O Hf Hf O Hf Hf Hf Hf O O O O O O Hf O O O O Hf O O O O O Ho O Ho Ho Ho O O", "tags": "0111101110000010111110111110000101101110001000100110001101101110110101012112212111112221121122221122211112222121211112222211211211111122112222221111111111", "positions_angstrom": [[4.499, 5.243, 8.105], [1.45, 2.63, 10.191], [4.712, 6.986, 13.982], [5.905, 0.539, 14.694], [1.141, 6.646, 11.729], [5.368, 9.921, 7.935], [6.923, 4.714, 13.71], [9.767, 1.738, 11.725], [7.727, 5.431, 11.329], [0.792, 3.009, 8.756], [7.914, 2.068, 6.481], [8.447, 5.785, 8.614], [2.76, 0.124, 5.741], [0.438, 2.083, 5.971], [7.763, 6.406, 9.967], [2.792, 8.955, 5.327], [3.887, 4.933, 17.198], [0.043, 10.073, 17.052], [1.239, 5.172, 12.36], [8.549, 7.706, 10.456], [0.828, 5.34, 13.951], [0.823, 3.657, 5.586], [5.47, 4.17, 14.19], [5.85, 0.913, 9.959], [8.121, 1.636, 13.828], [8.691, 9.97, 12.403], [10.428, 2.927, 10.92], [3.788, 9.513, 8.128], [1.086, 4.467, 8.037], [6.609, 2.054, 5.476], [2.963, 7.455, 6.158], [0.097, 0.687, 13.967], [4.731, 3.863, 5.851], [3.779, 1.827, 11.238], [4.732, 5.72, 9.651], [4.02, 1.155, 5.322], [3.905, 3.435, 11.629], [10.307, 8.622, 14.589], [3.642, 6.71, 10.228], [8.201, 5.135, 7.158], [9.337, 1.757, 5.728], [6.716, 5.608, 6.588], [9.671, 3.552, 15.303], [8.079, 3.522, 7.185], [2.84, 0.066, 7.36], [6.01, 0.874, 8.351], [6.168, 6.5, 9.644], [5.057, 2.26, 6.009], [9.622, 5.495, 6.387], [7.457, 0.901, 15.134], [4.516, 0.429, 10.79], [3.342, 8.028, 7.635], [1.396, 0.926, 5.281], [5.08, 5.308, 6.576], [0.888, 9.757, 14.118], [0.562, 4.33, 15.168], [7.493, 1.018, 7.672], [5.388, 3.158, 15.451], [4.75, 3.288, 13.033], [1.676, 6.366, 6.175], [4.709, 4.294, 10.525], [7.214, 6.003, 12.751], [9.776, 3.135, 9.448], [4.261, 6.503, 5.778], [3.578, 9.895, 9.776], [0.018, 4.25, 11.809], [0.707, 5.04, 6.524], [9.296, 0.865, 12.995], [0.707, 1.94, 7.553], [2.586, 4.281, 12.105], [5.08, 1.998, 7.622], [4.844, 9.926, 12.013], [9.082, 4.688, 21.18], [8.909, 2.097, 18.684], [8.086, 9.875, 15.034], [3.831, 2.101, 22.286], [7.331, 2.102, 22.288], [3.715, 7.754, 16.968], [5.58, 6.05, 22.661], [2.035, 8.912, 17.12], [0.642, 2.535, 17.751], [5.575, 10.082, 19.108], [7.446, 7.296, 16.594], [9.152, 8.636, 16.411], [0.327, 8.824, 20.904], [9.084, 3.246, 22.71], [3.83, 8.824, 20.901], [0.56, 7.619, 16.808], [5.736, 2.082, 18.588], [3.835, 6.102, 20.702], [7.348, 4.539, 17.182], [1.261, 9.324, 12.584], [7.325, 8.822, 20.903], [9.075, 9.936, 21.188], [7.329, 6.104, 20.702], [9.076, 0.802, 22.66], [2.04, 4.944, 19.016], [0.369, 6.406, 18.485], [5.578, 9.94, 21.19], [7.335, 3.573, 20.894], [2.08, 3.243, 22.704], [0.101, 0.806, 18.61], [7.35, 9.692, 17.313], [5.517, 3.695, 17.446], [9.242, 4.922, 18.876], [0.331, 6.104, 20.701], [5.583, 4.69, 21.179], [5.58, 0.805, 22.667], [0.328, 7.347, 22.29], [9.037, 10.158, 19.181], [3.829, 7.348, 22.29], [4.26, 10.266, 16.853], [9.075, 8.492, 22.715], [5.579, 4.936, 19.075], [9.141, 3.5, 17.267], [2.065, 7.559, 18.836], [7.48, 6.269, 18.41], [0.329, 2.1, 22.284], [2.079, 6.048, 22.657], [3.833, 3.572, 20.892], [2.079, 0.801, 22.657], [0.327, 0.853, 20.701], [5.483, 8.146, 14.859], [7.374, 0.734, 18.548], [7.326, 7.348, 22.292], [9.142, 7.466, 18.438], [2.186, 3.748, 17.329], [2.079, 9.935, 21.185], [5.726, 8.558, 16.871], [3.831, 6.425, 18.582], [5.696, 7.368, 18.518], [2.157, 9.988, 15.169], [3.57, 2.269, 17.265], [2.123, 10.392, 18.785], [3.837, 0.853, 20.703], [2.079, 8.491, 22.713], [4.072, 0.782, 18.599], [0.511, 5.016, 16.76], [7.326, 0.854, 20.704], [0.331, 3.573, 20.89], [5.576, 8.494, 22.719], [2.083, 4.687, 21.179], [9.079, 6.05, 22.659], [5.582, 3.248, 22.705], [8.141, 7.193, 13.335], [3.311, 7.467, 13.486], [7.694, 1.742, 16.522], [9.85, 8.004, 12.198], [1.915, 3.423, 15.346], [6.733, 9.193, 13.222], [3.914, 1.183, 15.208], [2.914, 8.166, 11.558], [5.768, 6.876, 12.672], [4.664, 5.509, 14.634]]}, "structure_after_r2SCAN": {"cell_angstrom": [10.5, 10.5, 28.0], "elements": "O O Si O O O O O O Si Si O Si Si Si O O O Si O O O Si O O O Si Si O O Si O O O Si O Si O O Si O O O O O Si O Si O Si Si O O Si Si Si O O O O O Si O O O O Si Si O O O O Hf O O Hf Hf O O Hf O O O Hf O O O O O O O O O Hf O O O Hf Hf O O Hf O Hf O O Hf O Hf O Hf O O O Hf O Hf Hf O O O O O Hf Hf O Hf Hf Hf Hf O O O O O O Hf O O O O Hf O O O O O Ho O Ho Ho Ho O O", "tags": "0111101110000010111110111110000101101110001000100110001101101110110101012112212111112221121122221122211112222121211112222211211211111122112222221111111111", "positions_angstrom": [[4.499, 5.243, 8.105], [1.562, 2.599, 10.127], [5.006, 6.727, 13.973], [6.19, 0.187, 14.529], [1.341, 6.467, 11.829], [5.368, 9.921, 7.935], [7.216, 4.477, 13.719], [10.059, 1.539, 11.744], [7.922, 5.211, 11.293], [0.792, 3.009, 8.756], [7.914, 2.068, 6.481], [8.447, 5.785, 8.614], [2.76, 0.124, 5.741], [0.438, 2.083, 5.971], [7.799, 6.278, 10.018], [2.792, 8.955, 5.327], [4.376, 4.457, 17.133], [0.466, 9.616, 16.958], [1.461, 4.981, 12.414], [8.527, 7.588, 10.583], [1.174, 5.052, 14.029], [0.823, 3.657, 5.586], [5.747, 3.904, 14.128], [5.887, 0.87, 9.959], [8.406, 1.361, 13.832], [8.956, 9.746, 12.372], [10.591, 2.804, 10.956], [3.788, 9.513, 8.128], [1.086, 4.467, 8.037], [6.609, 2.054, 5.476], [2.963, 7.455, 6.158], [0.362, 0.411, 13.978], [4.731, 3.863, 5.851], [3.831, 1.625, 11.312], [4.773, 5.552, 9.673], [4.02, 1.155, 5.322], [4.07, 3.239, 11.608], [10.626, 8.317, 14.503], [3.676, 6.498, 10.292], [8.201, 5.135, 7.158], [9.337, 1.757, 5.728], [6.716, 5.608, 6.588], [10.126, 3.087, 15.264], [8.079, 3.522, 7.185], [2.84, 0.066, 7.36], [6.01, 0.874, 8.351], [6.202, 6.328, 9.748], [5.057, 2.26, 6.009], [9.622, 5.495, 6.387], [7.716, 0.534, 15.056], [4.61, 0.275, 10.804], [3.342, 8.028, 7.635], [1.396, 0.926, 5.281], [5.08, 5.308, 6.576], [1.175, 9.493, 14.062], [0.988, 3.914, 15.127], [7.493, 1.018, 7.672], [5.705, 2.828, 15.334], [5.06, 3.118, 12.902], [1.676, 6.366, 6.175], [4.785, 4.07, 10.423], [7.496, 5.756, 12.754], [9.828, 3.09, 9.544], [4.261, 6.503, 5.778], [3.627, 9.803, 9.789], [0.198, 4.085, 11.905], [0.707, 5.04, 6.524], [9.581, 0.624, 12.98], [0.707, 1.94, 7.553], [2.789, 4.084, 12.144], [5.08, 1.998, 7.622], [5.013, 9.707, 11.958], [9.553, 4.208, 21.079], [9.366, 1.617, 18.534], [8.343, 9.512, 14.964], [4.302, 1.622, 22.184], [7.802, 1.623, 22.186], [4.151, 7.306, 16.902], [6.051, 5.571, 22.559], [2.438, 8.441, 17.01], [1.141, 2.09, 17.727], [6.013, 9.583, 18.977], [7.846, 6.851, 16.511], [9.519, 8.215, 16.305], [0.798, 8.345, 20.803], [9.554, 2.766, 22.608], [4.301, 8.344, 20.8], [0.966, 7.163, 16.683], [6.151, 1.61, 18.557], [4.306, 5.623, 20.601], [7.822, 4.085, 17.091], [1.475, 9.133, 12.499], [7.796, 8.343, 20.801], [9.546, 9.457, 21.086], [7.8, 5.624, 20.601], [9.547, 0.323, 22.558], [2.507, 4.5, 18.923], [0.8, 5.966, 18.392], [6.049, 9.461, 21.089], [7.806, 3.094, 20.792], [2.551, 2.764, 22.602], [0.571, 0.338, 18.512], [7.835, 9.214, 17.275], [6.015, 3.191, 17.346], [9.698, 4.459, 18.814], [0.802, 5.625, 20.599], [6.054, 4.211, 21.077], [6.05, 0.326, 22.565], [0.798, 6.868, 22.189], [9.505, 9.71, 19.093], [4.3, 6.869, 22.189], [4.668, 9.826, 16.736], [9.546, 8.012, 22.613], [6.067, 4.448, 18.974], [9.625, 3.083, 17.228], [2.481, 7.115, 18.723], [7.904, 5.799, 18.319], [0.8, 1.621, 22.183], [2.549, 5.569, 22.555], [4.304, 3.093, 20.791], [2.55, 0.322, 22.556], [0.798, 0.374, 20.6], [5.86, 7.83, 14.838], [7.819, 0.277, 18.464], [7.796, 6.868, 22.19], [9.565, 6.995, 18.356], [2.659, 3.305, 17.243], [2.549, 9.456, 21.084], [6.155, 8.139, 16.85], [4.271, 5.956, 18.486], [6.131, 6.892, 18.455], [2.484, 9.672, 15.071], [4.007, 1.804, 17.179], [2.57, 9.913, 18.687], [4.308, 0.374, 20.602], [2.55, 8.012, 22.612], [4.516, 0.31, 18.496], [0.95, 4.557, 16.725], [7.797, 0.374, 20.602], [0.802, 3.094, 20.789], [6.047, 8.015, 22.618], [2.554, 4.208, 21.077], [9.55, 5.571, 22.557], [6.052, 2.768, 22.604], [8.444, 6.929, 13.339], [3.63, 7.304, 13.501], [7.88, 1.322, 16.482], [10.059, 7.799, 12.154], [2.352, 3.014, 15.254], [6.989, 8.909, 13.124], [4.226, 0.767, 15.145], [3.142, 8.013, 11.596], [6.052, 6.632, 12.658], [4.915, 5.232, 14.578]]}, "notes_on_the_results": {"known_limit": "Where our DFT code holds a lanthanide's 4f shell in the core, it uses pslibrary's PAW files with an added f projector. That projector was set by agreement with VASP, so a repeat in VASP isn't wholly independent. "}, "run_times": ["melt and quench of 2 cells with the learned potential PET-MAD, 64 runs (154 atoms): 1,901 to 5,498 s each on 4 vCPUs (AMD EPYC, Intel Xeon).", "r²SCAN relaxation in our DFT code, 128 runs (154 atoms): 103 to 530 s each on 16 vCPUs (AMD EPYC, Intel Xeon).", "HSE06 single point in our DFT code, 4 runs (154 atoms): 610 to 1,066 s each on 16 vCPUs (AMD EPYC, Intel Xeon)."]}